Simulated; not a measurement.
{"material": "amorphous In₆₄Zn₂₁Sn₁₅ oxide", "family": "amorphous oxide semiconductors", "design": {"base": "In", "second": "Sn", "second_percent": 15, "third": "Zn", "third_percent": 21, "fourth": null, "fourth_percent": 0}, "nominal_atomic_percent": {"In": 25.91, "O": 59.51, "Sn": 6.07, "Zn": 8.5}, "method": "One cell of this glass, which learned potentials quenched from the melt and DFT then relaxed. One cell's values scatter about the glass's. Springs kept the hot anions from pairing. So fast a quench leaves more disorder than a real glass has, and the composition may really crystallise or unmix. VASP then calculated the cells in r²SCAN+rVV10 at one k-point, without spin. A cell counts as relaxed if no force is over 0.15 eV/Å. A learned potential proposes how the ions follow a strain or a field, and directions in which it slides are pinned. That can leave one cell's modulus a fifth too high. The moduli are Voigt's averages, an upper bound. Neighbours are counted within 1.32 times the cation's usual distance to its three nearest anions, and their means are over the cations. The mean bond length averages each kind of bond's median. The formation energy is from the elements' crystals and molecules, whose runs had their own cutoff and k-meshes, with no correction. The electrons' responses are plain r²SCAN's. ε∞ is from our DFT code, by perturbation theory on a 3×3×3 mesh, with the cells as VASP had relaxed them. The ions' part of κ is VASP's, with Born charges from a finite field at one k-point. The spectrum is VASP's, of independent electrons on a 3×3×3 mesh, with the empty bands raised by HSE06's shift. Tauc's line is fitted where α is 30,000 to 200,000 per cm, and no gap is given where it ends well below the cells' lowest transitions. The index is at 633 nm, from our DFT code's ε∞, with that spectrum's dispersion.", "check_against_measurements": {"summary": "Against measurements on dense films and bulk glasses of oxides and oxynitrides, this method's mean error, and its root-mean-square error in a change, were: density 1% low and 5% (45 cases); Young's modulus 18% low and 21% (29 cases); index 1% high and 3% (34 cases); dielectric constant κ 3% low and 37% (76 cases); Tauc gap 13% low and 23% (31 cases, and 1 with no value). Over amorphous materials of all sorts, they were 1% high and 2% for 50 bond lengths, and 1% high and 13% for 53 coordination numbers. No formation energy or thermal conductivity was compared. Those cases had ε∞ from VASP's finite field at one k-point, so the index and κ with our DFT code's ε∞ haven't been compared with measurements.", "properties": {"density": {"bar": "met", "least_change_taken_as_resolved": "12%"}, "Young's modulus": {"bar": "missed, with an error in a change of 21% (23% among films), against a bar of 11% and 64% for predicting no change", "least_change_taken_as_resolved": "26%"}, "refractive index": {"bar": "missed, with an error in a change of 4.1% among films, against a bar of 3.5% and 19% for predicting no change", "least_change_taken_as_resolved": "7%"}, "dielectric constant κ": {"bar": "missed, with an error in a change of 37% (45% among films), against a bar of 15% and 90% for predicting no change", "least_change_taken_as_resolved": "57%"}, "mean bond length": {"bar": "missed, with an error in a change of 2.7% among films, against a bar of 2% and 22% for predicting no change", "least_change_taken_as_resolved": "4%"}, "mean coordination number": {"bar": "missed, with an error in a change of 13% (15% among films), against a bar of 10% and 69% for predicting no change", "least_change_taken_as_resolved": "17%"}}}, "atoms_in_the_cell": {"In": 26, "O": 59, "Sn": 6, "Zn": 8}, "density_g_per_cm3": 6.576, "youngs_modulus_gpa": 105.191, "mean_coordination": 5.4, "mean_bond_length_angstrom": 2.109, "formation_energy_ev_per_atom": -1.749, "static_dielectric_constant": 14.951, "refractive_index": 2.168, "bulk_modulus_gpa": 121.724, "shear_modulus_gpa": 38.788, "electronic_dielectric_constant": 4.406, "hse06_gap_between_levels_at_gamma_ev": 2.253, "failures": [], "structure_from_the_learned_potential": {"cubic_cell_side_angstrom": 10.951, "positions_angstrom": {"In": [[3.585, 0.447, 6.693], [7.876, 4.598, 4.585], [10.461, 1.703, 4.882], [0.023, 1.367, 0.558], [1.975, 3.888, 5.218], [6.678, 1.855, 6.949], [10.846, 4.094, 2.696], [6.626, 10.796, 4.225], [3.723, 6.413, 10.385], [9.176, 10.13, 6.427], [5.058, 2.937, 4.04], [0.247, 2.09, 7.982], [6.958, 6.676, 9.94], [5.465, 9.474, 9.565], [8.231, 0.877, 9.582], [2.481, 1.132, 3.325], [4.059, 8.79, 1.89], [6.235, 5.498, 1.609], [10.121, 10.066, 3.12], [1.523, 6.541, 2.418], [1.83, 9.197, 4.494], [7.133, 7.415, 6.589], [5.481, 0.979, 1.013], [9.943, 5.008, 10.645], [10.281, 6.803, 5.516], [8.169, 2.398, 2.018]], "O": [[6.594, 3.223, 5.439], [10.658, 0.566, 6.661], [7.036, 10.387, 10.609], [1.747, 4.573, 1.715], [8.551, 9.043, 2.376], [8.83, 6.047, 9.163], [0.523, 6.657, 9.987], [7.074, 8.849, 5.028], [5.177, 2.692, 8.116], [3.92, 2.255, 2.28], [9.91, 3.232, 0.908], [7.307, 4.719, 10.918], [2.249, 1.466, 8.338], [4.627, 2.578, 10.68], [9.488, 0.686, 1.806], [3.209, 1.931, 5.208], [2.668, 9.573, 6.32], [9.242, 3.163, 3.775], [7.861, 3.005, 8.476], [7.575, 7.172, 1.058], [10.238, 1.182, 9.586], [2.646, 4.495, 9.857], [3.724, 4.542, 4.284], [0.589, 6.937, 7.263], [3.089, 6.853, 8.422], [5.389, 6.933, 2.906], [0.184, 3.239, 6.223], [5.503, 0.56, 5.776], [4.166, 10.733, 8.637], [8.751, 0.202, 4.615], [9.813, 8.834, 10.26], [7.17, 2.037, 0.086], [8.37, 6.563, 3.78], [0.221, 8.33, 2.004], [0.561, 5.553, 4.239], [4.143, 10.482, 0.334], [1.764, 9.356, 9.329], [2.687, 4.495, 7.175], [1.998, 1.956, 0.12], [3.228, 10.183, 3.239], [7.752, 0.204, 7.676], [6.761, 4.007, 2.865], [8.636, 5.568, 6.288], [10.415, 5.789, 1.55], [5.908, 9.618, 2.568], [2.534, 7.66, 0.792], [4.336, 5.131, 0.965], [5.175, 7.836, 10.872], [9.094, 8.168, 6.999], [10.825, 4.156, 8.806], [5.481, 6.326, 5.979], [1.22, 10.539, 0.555], [1.048, 2.655, 3.627], [6.438, 1.405, 2.846], [2.846, 7.514, 3.696], [10.723, 8.699, 4.777], [0.746, 0.11, 3.968], [5.438, 5.335, 9.099], [6.572, 8.089, 8.464]], "Sn": [[2.612, 0.167, 10.016], [0.77, 8.604, 0.017], [6.212, 3.491, 9.717], [7.015, 8.024, 3.181], [3.134, 3.52, 0.782], [1.429, 5.524, 8.481]], "Zn": [[9.964, 7.611, 8.693], [4.274, 6.368, 4.441], [3.355, 3.104, 8.553], [8.273, 9.16, 0.443], [9.418, 7.226, 2.119], [8.997, 4.509, 7.867], [4.421, 5.653, 7.403], [2.122, 8.411, 7.695]]}}, "structure_relaxed_by_dft": {"cubic_cell_side_angstrom": 10.925, "positions_angstrom": {"In": [[3.576, 0.462, 6.681], [7.845, 4.594, 4.572], [10.426, 1.708, 4.876], [0.029, 1.367, 0.571], [1.965, 3.88, 5.209], [6.689, 1.846, 6.928], [10.82, 4.087, 2.683], [6.614, 10.784, 4.221], [3.716, 6.395, 10.361], [9.181, 10.092, 6.402], [5.041, 2.921, 4.034], [0.243, 2.098, 7.974], [6.938, 6.659, 9.901], [5.437, 9.443, 9.53], [8.23, 0.841, 9.564], [2.464, 1.125, 3.299], [4.053, 8.768, 1.879], [6.233, 5.5, 1.606], [10.099, 10.045, 3.106], [1.523, 6.524, 2.411], [1.822, 9.178, 4.486], [7.127, 7.385, 6.569], [5.48, 0.944, 1.017], [9.863, 4.992, 10.621], [10.267, 6.786, 5.507], [8.144, 2.398, 2.011]], "O": [[6.575, 3.226, 5.435], [10.635, 0.573, 6.659], [6.999, 10.356, 10.585], [1.751, 4.561, 1.712], [8.522, 9.027, 2.379], [8.798, 6.042, 9.118], [0.508, 6.657, 9.964], [7.033, 8.834, 5.026], [5.181, 2.661, 8.102], [3.913, 2.243, 2.274], [9.882, 3.221, 0.903], [7.327, 4.699, 10.895], [2.238, 1.468, 8.323], [4.631, 2.558, 10.661], [9.455, 0.681, 1.797], [3.185, 1.928, 5.191], [2.67, 9.556, 6.304], [9.211, 3.163, 3.764], [7.865, 2.986, 8.45], [7.57, 7.16, 1.038], [10.232, 1.17, 9.574], [2.641, 4.48, 9.84], [3.715, 4.53, 4.276], [0.604, 6.92, 7.235], [3.094, 6.837, 8.402], [5.354, 6.946, 2.881], [0.162, 3.252, 6.216], [5.483, 0.579, 5.76], [4.154, 10.715, 8.612], [8.731, 0.213, 4.61], [9.781, 8.837, 10.245], [7.166, 2.015, 0.083], [8.328, 6.554, 3.77], [0.225, 8.315, 2.015], [0.56, 5.542, 4.227], [4.123, 10.444, 0.329], [1.753, 9.339, 9.306], [2.682, 4.48, 7.157], [2.001, 1.944, 0.132], [3.22, 10.152, 3.223], [7.751, 0.187, 7.653], [6.731, 4.004, 2.859], [8.622, 5.558, 6.264], [10.383, 5.775, 1.534], [5.896, 9.627, 2.54], [2.53, 7.637, 0.786], [4.346, 5.112, 0.957], [5.176, 7.808, 10.846], [9.075, 8.142, 6.988], [10.797, 4.152, 8.804], [5.482, 6.295, 5.952], [1.218, 10.509, 0.577], [1.038, 2.65, 3.615], [6.424, 1.411, 2.847], [2.829, 7.496, 3.702], [10.681, 8.692, 4.786], [0.74, 0.11, 3.968], [5.437, 5.303, 9.077], [6.539, 8.068, 8.425]], "Sn": [[2.601, 0.17, 9.994], [0.764, 8.584, 0.021], [6.218, 3.464, 9.699], [6.984, 8.024, 3.179], [3.139, 3.507, 0.782], [1.425, 5.514, 8.47]], "Zn": [[9.942, 7.607, 8.68], [4.255, 6.357, 4.427], [3.363, 3.096, 8.537], [8.23, 9.128, 0.447], [9.398, 7.213, 2.126], [8.992, 4.49, 7.828], [4.416, 5.62, 7.377], [2.112, 8.388, 7.67]]}}, "run_times": ["r²SCAN response to a field in our DFT code, 4 runs (99 to 101 atoms): 27 to 43 s each on one H100."]}